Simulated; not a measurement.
{"formula": "CsPtNpO6", "space_group": "Imma", "property": "electric field gradients and quadrupole couplings", "method": {"name": "r²SCAN", "program": "dft", "known_error": "In our tests on 74 crystals, none a known magnet or with a U, 83 quadrupole couplings lay typically 10% from the measured ones, but small ones can be far off, and in four salts with nearly degenerate d orbitals Fe's Mössbauer splittings were mostly 1.6 to 3 times too large."}, "notes": ["The gradients are for atoms at rest. Vzz is the tensor's principal value of largest size. A coupling is the size of eQVzz/h, for the isotope's tabulated quadrupole moment Q (Stone, IAEA, INDC(NDS)-0833, 2021). A site's number counts its element's sites in the structure's order.", "Spin–orbit coupling is left out, which can move the gradients at and beside Pt and Np. In our tests it moved some heavy elements' by next to nothing, and Bi's in Bi₂Se₃ by over half.", "The remaining notes are on the crystal's structure and ground state.", "A partly filled 5f shell has several states in r²SCAN, and a calculation can end in one that is up to 0.1 eV per atom above the lowest, with another gap and another ranking of the magnetic orders.", "The ground state's moments on neptunium are the spins alone, without the orbital moments that spin–orbit coupling brings. The real moments on neptunium, and their order, may be quite different, or they may vanish.", "r²SCAN puts the filled 5f levels of neptunium too high and the empty ones too low, which can close a gap, and then makes its magnetic order unreliable.", "Without a U, r²SCAN can turn an insulating oxide or halide with moments into a metal.", "r²SCAN can give a metal moments that are too large, or that the real one lacks, and can choose the wrong order."], "caution": "Some of these results are doubtful; see the notes after them.", "values": {"sites": {"Cs": {"Vzz_1e21_V_per_m2": -2.41, "asymmetry": 0.72, "isotope": "133Cs", "quadrupole_coupling_size_MHz": 0.2, "highest_NQR_line_MHz": 0.04}, "Pt": {"Vzz_1e21_V_per_m2": null}, "Np": {"Vzz_1e21_V_per_m2": null}, "O1": {"Vzz_1e21_V_per_m2": 10.2, "asymmetry": 0.48, "Vzz_axis": "along a", "isotope": "17O", "quadrupole_coupling_size_MHz": 6.33, "highest_NQR_line_MHz": 1.82}, "O2": {"Vzz_1e21_V_per_m2": 3.69, "asymmetry": 0.09, "Vzz_axis": "along b", "isotope": "17O", "quadrupole_coupling_size_MHz": 2.28, "highest_NQR_line_MHz": 0.683}, "O3": {"Vzz_1e21_V_per_m2": 11.0, "asymmetry": 0.19, "Vzz_axis": "towards a neighbouring Pt", "isotope": "17O", "quadrupole_coupling_size_MHz": 6.78, "highest_NQR_line_MHz": 2.02}}}, "structure": {"cell": {"a": 7.174, "b": 7.798, "c": 10.568}, "sites": [["Cs", "4e", 0, 0.25, 0.6199], ["Pt", "4c", 0.25, 0.25, 0.25], ["Np", "4a", 0, 0, 0], ["O", "4e", 0, 0.25, 0.3203], ["O", "4e", 0, 0.25, 0.9255], ["O", "16j", 0.1972, 0.0673, 0.1249]], "relaxed_in": "r²SCAN", "starting_structure": "a calculated one from the Alexandria database"}, "ground_state": {"method": "r²SCAN", "program": "dft", "energy_above_hull_meV_per_atom": 57, "magnetic_order": "ferrimagnetic"}, "notes_on_the_results": {"notes": ["In 10²¹ V/m², Vzz comes out as +18.9 (asymmetry 0.51) at Pt. That isn't given as a value, since it's what is left of large parts that cancel, on which our codes have disagreed.", "In 10²¹ V/m², Vzz comes out as +17.4 (asymmetry 0.34) at Np. That isn't given as a value, since the f shell may be partly filled, and this calculation can't be relied on for which of its orbitals are filled.", "By Löwdin's projections, O1's p orbital along the axis of Vzz holds 1.45 electrons, and the two across it 1.65 each on average; O2's p orbital along the axis of Vzz holds 1.47 electrons, and the two across it 1.61 each on average; O3's p orbital along the axis of Vzz holds 1.41 electrons, and the two across it 1.66 each on average. These counts move charge from anions to cations, so they compare only between sites with like neighbours, and to about 0.03 electron. In our tests such counts followed large changes of a gradient, but not always those of about 10%.", "At Cs, a coarser mesh of k-points may change the gradient by up to a quarter, or by 0.04 × 10²¹ V/m² where it is small.", "The gradients are those of the magnetic state, whose order, uneven filling of the orbitals or slight distortion can give a site a gradient or an asymmetry that the structure's symmetry forbids. Where it makes a site's atoms differ, the largest is given. Vzz runs from +10.3 to +11.0 at O3, from −2.41 to −1.97 at Cs, from +15.0 to +18.9 at Pt and from +16.5 to +17.4 at Np. An NQR line leaves out the hyperfine field of that order, which would split it.", "The remaining notes are on the crystal's structure and ground state.", "In its magnetic order, a distortion shifts atoms by up to 0.02 Å, which is averaged out in the structure that is given."]}, "run_times": {"this_property": ["r²SCAN single point with electric field gradients, 2 runs (36 atoms, spin-polarised): 73 s (96 k-points) and 6.1 min (192 k-points) on 16 vCPUs.", "r²SCAN single point (36 atoms, 192 k-points, spin-polarised): 8.9 min on 16 vCPUs (Intel Xeon).", "Together these used 4.3 vCPU-hours."]}}